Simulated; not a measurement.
{"formula": "Pd15CuIn4", "space_group": "P4/mmm", "property": "relaxed structure and formation energy", "method": {"name": "r²SCAN", "program": "dft", "known_error": "On alloys and other crystals with few anions or none in our tests, it missed measured formation enthalpies by 0.05 eV per atom and volumes by 1.5% on average. Its competing phases and elements may have used any of our builds. Put on one zero, their energies agreed within 0.13 meV per atom in nine of ten, but about one magnetic run in fifty ended in another state."}, "notes": ["A learned potential took the relaxation's first steps, and DFT finished it. No distortion of lower symmetry was looked for, except any that an order of spins or orbitals brings, so the crystal may be unstable against one.", "The hull is built from a list of measured and predicted phases of these elements, in the same method. Most of those were relaxed by a learned potential and then loosely by DFT, which in a few left the potential's cell as it was.", "In our tests the cohesive energies of 22 transition metals missed by 0.4 eV per atom on average, and a compound carries its elements' errors in proportion.", "The states at the Fermi level are averaged over about 0.1 eV.", "A label such as Pd1 counts that element's sites, in the structure's order.", "The formation energy is relative to fcc Pd (ferromagnetic in r²SCAN, unlike the real metal; the moments lower that metal by about 10 meV per Pd atom), fcc Cu and tetragonal In.", "Our list of phases has no other structure of this formula, so none was compared."], "structure": {"cell": {"a": 3.99, "c": 19.622}, "sites": [["Pd", "1a", 0, 0, 0], ["Pd", "2e", 0, 0.5, 0.5], ["Pd", "2g", 0, 0, 0.1928], ["Pd", "2g", 0, 0, 0.3972], ["Pd", "4i", 0, 0.5, 0.0925], ["Pd", "4i", 0, 0.5, 0.2952], ["Cu", "1c", 0.5, 0.5, 0], ["In", "2h", 0.5, 0.5, 0.1943], ["In", "2h", 0.5, 0.5, 0.3981]], "relaxed_in": "r²SCAN", "before_relaxation": {"source": "a calculated one from the Alexandria database", "space_group": "P4/mmm", "cell": {"a": 4.035, "c": 19.873}, "sites": [["Pd", "1a", 0, 0, 0], ["Pd", "2e", 0, 0.5, 0.5], ["Pd", "2g", 0, 0, 0.1933], ["Pd", "2g", 0, 0, 0.3974], ["Pd", "4i", 0, 0.5, 0.0927], ["Pd", "4i", 0, 0.5, 0.2954], ["Cu", "1c", 0.5, 0.5, 0], ["In", "2h", 0.5, 0.5, 0.1942], ["In", "2h", 0.5, 0.5, 0.3982]]}}, "values": {"formation_energy_eV_per_atom": -0.387, "energy_above_hull_meV_per_atom": 33, "cohesive_energy_eV_per_atom": 4.14, "band_gap_eV": 0.0, "states_at_fermi_level_per_eV_per_atom": 0.67, "unenhanced_sommerfeld_coefficient_mJ_per_K2_per_mol_of_atoms": 1.59, "density_g_per_cm3": 11.27, "volume_Å3_per_atom": 15.62, "magnetic_order": "none", "dimensions_of_bonding": 3, "is_polar": false, "nearest_neighbours_Å": {"Pd–Cu": 2.7, "Pd–Pd": 2.7, "Pd–In": 2.81}, "neighbours": {"Pd1": "8 Pd at 2.70 Å and 4 Cu at 2.82 Å [cuboctahedron]", "Pd2, Pd3, Pd4 and Pd6": "8 Pd at 2.80 to 2.84 Å and 4 In at 2.81 to 2.84 Å [cuboctahedron]", "Pd5": "8 Pd (2 at 2.70, 2 at 2.80 and 4 at 2.82 Å), 2 Cu at 2.70 Å and 2 In at 2.82 Å [cuboctahedron]", "Cu": "12 Pd (8 at 2.70 and 4 at 2.82 Å) [cuboctahedron]", "In1 and In2": "12 Pd at 2.81 to 2.84 Å [cuboctahedron]"}, "shortest_distances_of_other_pairs_Å": {"Cu–In": 3.81, "Cu–Cu": 3.99, "In–In": 3.99}, "lowest_mixture_of_other_formulas": [{"formula": "Pd4In", "space_group": "I4/m", "share_of_atoms": 0.5, "formation_energy_eV_per_atom": -0.414, "structure_is_from": "our own calculations"}, {"formula": "Pd3In", "space_group": "I4/mmm", "share_of_atoms": 0.4, "formation_energy_eV_per_atom": -0.503, "structure_is_from": "the Materials Project"}, {"formula": "PdCu", "space_group": "Pm-3m", "share_of_atoms": 0.1, "formation_energy_eV_per_atom": -0.124, "structure_is_from": "the Materials Project"}], "energy_above_that_mixture_meV_per_atom": 33}, "notes_on_the_results": {"notes": ["The relaxed crystal is itself among the listed phases, one from Alexandria.", "No lower state came from starting with parallel or opposed spins."]}, "run_times": {"relaxation_and_ground_state": ["The learned potential PET-MAD, first guess at the structure, which DFT may not use (20 atoms): 11 s on 4 vCPUs (AMD EPYC).", "r²SCAN single point, 9 runs (20 atoms): from 22 s (98 k-points, light settings) to 2.2 min (98 k-points, spin-polarised, light settings) on 4 vCPUs (Intel Xeon), summing to 10 min.", "r²SCAN single point, 3 runs: from 26 s (20 atoms, 98 k-points, spin-polarised, light settings) to 38 s (40 atoms, 81 k-points, spin-polarised, light settings) on 16 vCPUs (Intel Xeon), summing to 95 s.", "r²SCAN relaxation (20 atoms, 128 k-points, 5 steps): 25 s on 16 vCPUs (Intel Xeon).", "r²SCAN single point with band energies (20 atoms, 144 k-points, bands at 96 k-points): 16 s on 16 vCPUs (Intel Xeon).", "Together these used 78 vCPU-minutes."]}}